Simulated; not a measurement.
{"formula": "CuAg2Zn6", "space_group": "C2/c", "property": "relaxed structure and formation energy", "method": {"name": "r²SCAN", "program": "dft", "known_error": "On alloys and other crystals with few anions or none in our tests, it missed measured formation enthalpies by 0.05 eV per atom and volumes by 1.5% on average. Its competing phases and elements may have used any of our builds. Put on one zero, their energies agreed within 0.13 meV per atom in nine of ten, but about one magnetic run in fifty ended in another state."}, "notes": ["The hull is built from a list of measured and predicted phases of these elements, in the same method. Most of those were relaxed by a learned potential and then loosely by DFT, which in a few left the potential's cell as it was.", "In our tests the cohesive energies of 22 transition metals missed by 0.4 eV per atom on average, and a compound carries its elements' errors in proportion.", "The states at the Fermi level are averaged over about 0.1 eV.", "A label such as Zn1 counts that element's sites, in the structure's order.", "The formation energy is relative to fcc Cu, fcc Ag and hcp Zn.", "Our list of phases has no other structure of this formula, so none was compared."], "structure": {"cell": {"a": 11.137, "b": 10.411, "c": 4.699, "beta": 99.88}, "sites": [["Cu", "4e", 0, 0.0424, 0.25], ["Ag", "8f", 0.1093, 0.4248, 0.9896], ["Zn", "8f", 0.0886, 0.2854, 0.4995], ["Zn", "8f", 0.1527, 0.1763, 0.0427], ["Zn", "8f", 0.1959, 0.0685, 0.5801]], "relaxed_in": "r²SCAN", "before_relaxation": {"source": "a calculated one from the Alexandria database", "space_group": "C2/c", "cell": {"a": 11.294, "b": 10.607, "c": 4.777, "beta": 100.16}, "sites": [["Cu", "4e", 0, 0.0325, 0.25], ["Ag", "8f", 0.1094, 0.4242, 0.9881], ["Zn", "8f", 0.0923, 0.2887, 0.4955], ["Zn", "8f", 0.1458, 0.1747, 0.0313], ["Zn", "8f", 0.1983, 0.0709, 0.5724]]}}, "values": {"formation_energy_eV_per_atom": -0.002, "energy_above_hull_meV_per_atom": 68, "cohesive_energy_eV_per_atom": 2.05, "band_gap_eV": 0.0, "states_at_fermi_level_per_eV_per_atom": 0.21, "unenhanced_sommerfeld_coefficient_mJ_per_K2_per_mol_of_atoms": 0.48, "density_g_per_cm3": 8.31, "volume_Å3_per_atom": 14.91, "magnetic_order": "none", "dimensions_of_bonding": 3, "is_polar": false, "nearest_neighbours_Å": {"Cu–Zn": 2.47, "Zn–Zn": 2.55, "Ag–Zn": 2.64}, "neighbours": {"Cu": "10 Zn at 2.47 to 3.03 Å and 2 Cu at 2.51 Å", "Ag": "8 Zn at 2.64 to 3.03 Å and 4 Ag (2 at 2.82, 1 at 2.91 and 1 at 3.02 Å) [cuboctahedron]", "Zn1": "8 Zn (6 at 2.55 to 2.92 and 2 at 3.31 to 3.32 Å), 4 Ag at 2.65 to 3.03 Å and 1 Cu at 2.89 Å", "Zn2": "2 Cu at 2.52 and 3.03 Å, 8 Zn (7 at 2.56 to 2.89 and 1 at 3.31 Å) and 2 Ag at 2.64 and 2.88 Å", "Zn3": "2 Cu at 2.47 and 2.71 Å, 7 Zn at 2.55 to 2.92 Å and 2 Ag at 2.70 Å"}, "lowest_mixture_of_other_formulas": [{"formula": "AgZn2", "space_group": "Fd-3m", "share_of_atoms": 0.643, "formation_energy_eV_per_atom": -0.048, "structure_is_by_analogy": true}, {"formula": "Cu17Zn35", "space_group": "P1", "share_of_atoms": 0.34, "formation_energy_eV_per_atom": -0.115, "structure_is_from": "the Materials Project"}, {"formula": "Ag6Zn7", "space_group": "R-3m", "share_of_atoms": 0.017, "formation_energy_eV_per_atom": -0.052, "structure_is_from": "Alexandria"}], "energy_above_that_mixture_meV_per_atom": 68}, "notes_on_the_results": {"notes": ["DFT reaches this structure both by itself and after a learned potential has taken the relaxation's first steps. No distortion of lower symmetry was looked for, except any that an order of spins or orbitals brings, so the crystal may be unstable against one.", "No lower state came from starting with parallel spins."]}, "run_times": {"relaxation_and_ground_state": ["The learned potential PET-MAD, first guess at the structure, which DFT may not use (18 atoms): 27 s on 4 vCPUs (AMD EPYC).", "r²SCAN single point, 2 runs (18 atoms, 36 k-points, spin-polarised): 29 to 36 s each on 4 vCPUs (Intel Xeon).", "r²SCAN single point, 4 runs (18 atoms): from 12 s (144 k-points, light settings) to 30 s (384 k-points) on 16 vCPUs (Intel Xeon), summing to 84 s.", "r²SCAN relaxation, 3 runs (18 atoms): from 36 s (64 k-points, 5 steps) to 64 s (384 k-points, 5 steps) on 16 vCPUs (Intel Xeon), summing to 2.5 min.", "r²SCAN single point with band energies (18 atoms, 175 k-points, bands at 257 k-points): 50 s on 16 vCPUs (Intel Xeon).", "Together these used 82 vCPU-minutes."]}}